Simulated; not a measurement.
{"formula": "Bi2OF4", "space_group": "C2/c", "property": "electronic permittivity and Born charges", "method": {"name": "HSE06 perturbation theory, with the ions held, on the structure from r²SCAN", "program": "dft", "known_error": "In our tests of HSE06 on 19 crystals without moments, the electronic permittivity was typically 2% from the measured one, and at worst 35% too low."}, "notes": ["The indices and the reflectance, at normal incidence, hold well below the gap and above the vibrations, and the polarisability is by Clausius and Mossotti's relation. A single permittivity is a mean over directions, and the single index and the reflectance follow from the mean electronic permittivity. The principal indices are listed lowest first, and the birefringence is their spread.", "Tensors have x along a and y in the plane of a and b, and a Born tensor is that of the atom at its site's listed position, with a row for each direction of the field. An element's sites are numbered in the structure's order.", "The structure's stability wasn't tested in HSE06.", "The values leave out spin–orbit coupling.", "The remaining notes are on the crystal's structure and ground state.", "With spin–orbit coupling a gap in r²SCAN is usually too narrow, so it needn't be nearer the real one than the gap without."], "caution": "The crystal's structure or ground state is in some doubt; see the notes after the results.", "values": {"electronic_permittivity": 3.64, "refractive_index": 1.91, "principal_refractive_indices": [1.883, 1.899, 1.945], "birefringence": 0.062, "reflectance_below_the_gap": 0.098, "electronic_polarisability_Å3_per_formula_unit": 11.0, "electronic_permittivity_tensor": [[3.56, 0, -0.06], [0, 3.61, 0], [-0.06, 0, 3.76]], "born_charges_e": [{"site": "Bi", "mean": 4.41, "tensor": [[4.31, 0.05, -0.05], [-0.21, 4.35, 0.48], [-0.11, 0.25, 4.57]]}, {"site": "O", "mean": -2.43, "tensor": [[-2.14, 0, 0.3], [0, -2.22, 0], [0.12, 0, -2.94]]}, {"site": "F1", "mean": -1.59, "tensor": [[-1.55, -0.1, 0.23], [-0.19, -1.82, -0.66], [0.28, -0.59, -1.41]]}, {"site": "F2", "mean": -1.6, "tensor": [[-1.69, 0.43, -0.33], [0.38, -1.42, -0.34], [-0.23, -0.52, -1.69]]}]}, "structure": {"cell": {"a": 13.236, "b": 5.98, "c": 5.488, "beta": 115.07}, "sites": [["Bi", "8f", 0.1086, 0.2186, 0.1437], ["O", "4e", 0, 0.9817, 0.25], ["F", "8f", 0.0765, 0.3597, 0.5109], ["F", "8f", 0.2246, -0.013, 1.0075]], "relaxed_in": "r²SCAN", "starting_structure": "a calculated one from the Materials Project"}, "ground_state": {"method": "r²SCAN", "program": "dft", "energy_above_hull_meV_per_atom": 0, "magnetic_order": "none"}, "notes_on_the_results": {"notes": ["Light that passes straight through the layers has indices of 1.899 and 1.944, which differ by 0.044.", "The remaining notes are on the crystal's structure and ground state.", "The crystal's relaxation moved far from the starting structure.", "Without spin–orbit coupling, a wide gap in r²SCAN of an oxide of Bi is typically within about 10% of the measured edge of absorption."]}, "run_times": {"this_property": ["HSE06 single point (14 atoms, 16 k-points): 13 s on 16 vCPUs (Intel Xeon).", "HSE06 DFPT permittivity and Born charges with their ground state (14 atoms, 16 k-points, further k-points of its own for the field's response): 54 s on 16 vCPUs (Intel Xeon).", "Together these used 18 vCPU-minutes."]}}